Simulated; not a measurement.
{"formula": "BaSrRu2Ge2", "space_group": "P4mm", "property": "Mössbauer parameters", "of": {"nucleus": "99Ru"}, "method": {"name": "r²SCAN", "program": "dft", "known_error": "In our tests its isomer shifts missed 11 measured ones by 0.06 mm/s on average, of a range of 1.9."}, "notes": ["The parameters are for atoms at rest. Velocities are for the γ ray of 89.4 keV. The coupling is eQVzz, for the excited level's tabulated quadrupole moment Q of +231 mb (Stone, IAEA, INDC(NDS)-0833, 2021).", "The isomer shift is against Ru metal, from the density at the nucleus by a straight line that is fitted to the measured shifts of 11 sites. Four of those are complex ions, which we calculated in salts of our own choice. We haven't compared this nucleus's calculated couplings with measured ones."], "values": {"sites": {"Ru": {"isomer_shift_mm_per_s": -0.47, "quadrupole_coupling_mm_per_s": 0.56, "Vzz_1e21_V_per_m2": 7.26, "asymmetry": 0.05, "Vzz_axis": "along c"}}}, "structure": {"cell": {"a": 4.404, "c": 7.751}, "sites": [["Ba", "1a", 0, 0, 0], ["Sr", "1b", 0.5, 0.5, 0.394], ["Ru", "2c", 0.5, 0, 0.6826], ["Ge", "1a", 0, 0, 0.5362], ["Ge", "1b", 0.5, 0.5, 0.8321]], "relaxed_in": "r²SCAN", "starting_structure": "a calculated one from the Open Quantum Materials Database"}, "ground_state": {"method": "r²SCAN", "program": "dft", "energy_above_hull_meV_per_atom": 10, "magnetic_order": "none"}, "notes_on_the_results": {"notes": ["By Löwdin's projections, Ru's d orbitals hold 7.53 electrons, and dxy + dx²−y² − (dxz + dyz)/2 − dz² is −0.32, with z along the axis of Vzz. These counts move charge from anions to cations, so they compare only between sites with like neighbours, and to about 0.03 electron. A positive imbalance makes Vzz more positive, but uneven p orbitals, which aren't counted, often outweigh it."]}, "run_times": {"this_property": ["r²SCAN single point with electric field gradients (6 atoms, 2,700 k-points): 20 s on 16 vCPUs (AMD EPYC).", "r²SCAN single point with electric field gradients (6 atoms, 1,210 k-points): 33 s on 4 vCPUs (AMD EPYC).", "r²SCAN single point (6 atoms, 576 k-points): 25 s on 4 vCPUs (AMD EPYC).", "Together these used 9.2 vCPU-minutes."]}}